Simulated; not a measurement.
{"formula": "Ga7AlP8", "space_group": "F-43m", "property": "a calculation that gave no result", "of": {"calculation": "a search for hops in a learned potential", "settings": {"ion": "P", "by": "interstitial"}}, "method": {"name": "a search for hops in a learned potential, for the crystal as relaxed in r²SCAN", "program": "UPET 0.3.1, and the DFT code"}, "notes": ["The remaining notes are on the crystal's structure and ground state.", "The gap in r²SCAN is typically 20 to 30% too narrow, by our tests."], "structure": {"cell": {"a": 10.912}, "sites": [["Ga", "4a", 0, 0, 0], ["Ga", "24g", 0.0001, 0.25, 0.25], ["Al", "4b", 0.5, 0.5, 0.5], ["P", "16e", 0.375, 0.375, 0.375], ["P", "16e", 0.875, 0.875, 0.875]], "relaxed_in": "r²SCAN", "starting_structure": "an ordered model of a disordered alloy, made by putting other elements into a structure from the Materials Project or the Crystallography Open Database and relaxing it with the learned potential PET-OMat"}, "ground_state": {"method": "r²SCAN", "program": "dft", "energy_above_hull_meV_per_atom": 2, "magnetic_order": "none"}, "notes_on_the_results": {"notes": ["No barrier is given for interstitial P, since the learned potential PET-MAD lets the extra P bond to another, as a neutral atom would and an ion wouldn't, so it may have missed the ion's own hops. So DFT had no sound path to calculate. The search ran in the learned potential PET-MAD, in a supercell of 64 atoms that repeats every 10.9 Å, with the crystal's lattice held. The interstitial and its saddles were then relaxed again in a cell of 256 atoms (18.9 Å), whose energies are given. The potential has no notion of charge. The interstitial can rest in several forms. Form A is a pair of P atoms 2.11 Å apart that share one P1 site. Form B, which is 0.03 eV lower, is at (0.20, 0.10, 0.70), with 1 Ga at 2.20 Å, 2 more Ga at 2.93 Å and 1 Al at 3.09 Å. Form C, which is 0.02 eV lower, is at (0.04, 0.14, 0.70), with 1 Ga at 2.20 Å and 1 Al at 2.76 Å. Form D, which is 0.06 eV higher, is at (0.11, 0.70, 0.70), with 1 Ga at 2.20 Å and 2 P at 2.21 Å. Energies are counted from the interstitial's lowest form. The interstitial's lowest hops are one from form A to form A, of 1.60 Å along ⟨110⟩, with its saddle at 0.34 eV; one from form C to form A, in which 2 atoms move together, by 1.70 and 1.12 Å, at 0.39 eV; one from form C to form A, in which 2 atoms move together, by 1.74 and 1.12 Å, at 0.40 eV; one from form C to form A, in which 2 atoms move together, by 1.24 and 1.12 Å, at 0.40 eV; one from form C to form C, of 0.84 Å along ⟨110⟩, at 0.40 eV. Of 19 candidate hops, 12 were followed to a saddle. As the potential relaxes them, without DFT, the hops that it followed to a saddle cross the crystal in all three directions at 0.52 eV. That figure doesn't count as a value. Every barrier, place, length and energy here, but the perfect crystal's, comes from structures that the learned potential relaxed and DFT didn't. In the supercell the potential has 0.51 eV for the saddle that limits its own easiest path, and on the same structures, with no atom moved, a second potential, PET-OMat, has 0.32 eV."]}, "run_times": {"this_calculation": ["The learned potential PET-MAD, relaxations and nudged elastic bands for an interstitial's hops (65 atoms, at least 12 paths, minima and saddles relaxed again with 257 atoms): 36 min on 16 vCPUs (Intel Xeon)."]}}